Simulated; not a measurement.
{"formula": "Na2Tl2PdO6", "space_group": "C2/m", "property": "refractive index and optical absorption", "method": {"name": "r²SCAN by independent particles, moved to HSE06's gap, without excitons, local fields, phonons or spin–orbit coupling", "program": "dft", "known_error": "In our tests on 54 crystals with direct gaps over 1.2 eV, it missed the refractive index measured below the gap by 3% on average, while Abbe numbers were about a quarter too high, and absorption near the edge was often only half the measured."}, "notes": ["If p, d or f levels of Tl form a band edge, spin–orbit coupling mixes them, which can brighten a weak or forbidden transition, though not one that parity forbids.", "If this gap lies between the filled and the empty d levels of Pd, excitations within that shell can absorb light far below it.", "The onsets share the error of HSE06's gap. We have no test on such crystals, and in our tests on nine compounds of Pd, Pt or Ir without moments, none an oxide, fluoride or chloride, HSE06 missed the measured gap by 0.3 eV on average, either way.", "The remaining notes are on the crystal's structure and ground state.", "In our tests on compounds of Rh, Ir, Pd, Pt or Au with oxygen or a halogen, the gap in r²SCAN was typically 30 to 50% narrower than HSE06's, which may itself be too wide."], "structure": {"cell": {"a": 5.751, "b": 9.724, "c": 5.753, "beta": 107.82}, "sites": [["Na", "4g", 0, 0.1584, 0], ["Tl", "4h", 0, 0.3361, 0.5], ["Pd", "2c", 0, 0, 0.5], ["O", "4i", 0.2282, 0, 0.2986], ["O", "8j", 0.2064, 0.1515, 0.7037]], "relaxed_in": "r²SCAN", "starting_structure": "a calculated one from the Alexandria database"}, "values": {"refractive_index_at_long_wavelengths": 2.27, "electronic_permittivity": 5.17, "refractive_index_at_589_nm": 2.42, "refractive_index_at_589_nm_by_polarisation": {"nearly perpendicular to the ab plane": 2.17, "at 3° from a": 2.51, "along b": 2.56}, "birefringence_at_long_wavelengths": 0.32, "birefringence_at_589_nm": 0.393, "abbe_number": 11, "onset_of_direct_absorption_at_1_per_μm_eV": 3.36, "onset_above_band_gap_eV": 0.61, "onset_of_direct_absorption_at_10_per_μm_eV": 3.62, "direct_absorption_at_589_nm_per_μm": 0, "efficiency_of_an_ideal_solar_cell_0.5_μm_thick_by_direct_absorption_percent": 1.7}, "ground_state": {"method": "r²SCAN", "program": "dft", "energy_above_hull_meV_per_atom": 37, "magnetic_order": "none"}, "notes_on_the_results": {"notes": ["Every transition is moved up by 0.93 eV, which makes the least direct gap 2.87 eV, as in HSE06. The band gap in HSE06 is 2.74 eV, and without phonons nothing is absorbed between the two.", "The transition across r²SCAN's least direct gap, at Γ, is forbidden or nearly so: its Kane energy 2|p|²/m is under 0.01 eV. The first transition at that point whose mean Kane energy is 1 eV or more lies 0.98 eV higher.", "Direct absorption that is under 1 per μm, but can still matter in a thick piece, begins at the least direct gap of 2.87 eV.", "The polarisations' onsets lie close together: their spread, from where one reaches 1 per μm to where all do, is 0.06 eV.", "Up to 10 eV, the mean ε₂, smoothed by 0.1 eV, has peaks of 9.4 at 4.8 eV, 9.3 at 5.6 eV and 2.4 at 8.5 eV.", "Sunlight (AM1.5G) offers 3.6 mA/cm² above the band gap of 2.74 eV, of which a film 500 nm thick on a mirror, with no reflection at its front, absorbs 0.8 by direct transitions. With only the radiative loss of a perfect absorber with that gap, a film's efficiency would be 1.7%."]}, "run_times": {"this_property": ["HSE06 single point with band energies (11 atoms, 63 k-points, bands at 7 k-points): 19 s on 16 vCPUs (Intel Xeon).", "r²SCAN single point with independent-particle optics (11 atoms, 5×5×5 k-mesh, 88 bands, k·p interpolation between the k-points): 60 s on 4 vCPUs (Intel Xeon).", "r²SCAN single point with independent-particle optics (11 atoms, 5×5×5 k-mesh, 1 k-point for the optics, 22 empty bands): 23 s on 4 vCPUs (Intel Xeon).", "Together these used 11 vCPU-minutes."]}}